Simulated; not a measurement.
{"reaction": "Ag(iPr-amd) + H2O → Ag(OH) + HiPr-amd", "what": "Exchange of iPr-amd in (N,N'-diisopropylacetamidinato)silver with H2O, in the gas", "ligands": {"iPr-amd": "N,N'-diisopropylacetamidinato", "OH": "hydroxo"}, "about": "Each species is calculated as one uncharged molecule in vacuum, in its lowest form found, whatever its form in a real solid, liquid or vapour. Molecules are chosen to fill series, and some have never been made.", "series": ["Exchange of iPr-amd in M(iPr-amd) with H2O, in the gas", "Exchange of X in AgX with H2O, in the gas"], "method": {"program": "The DFT code, in Gaussian basis sets, with all electrons and scalar relativity (X2C).", "structures": "Shapes, conformers and spins were searched with the learned potential OrbMol-v2. The lowest few of each spin were then relaxed in PBE0-D3(BJ), which also gave the harmonic vibrations. That used x2c-TZVPPall on C and H, and the energies' basis on other atoms.", "energies": "Single points on those structures, each with a search for lower electronic states, in x2c-TZVPPall (quadruple zeta from K on) with added diffuse functions, and with no counterpoise correction. Open shells are unrestricted, and so is a singlet where that lowers it. Each species has the spin that is lowest in ωB97M-V, which is the main method. ωB97M(2) is a double hybrid. Its second-order term can fail badly for a partly filled d shell, above all in the first row.", "CCSD(T)": "On restricted Hartree–Fock orbitals, in x2c-TZVPPall, plus MP2's change on going to x2c-QZVPPall with added diffuse functions. Hf to Hg instead have cc-pwCVTZ-PP and cc-pwCVQZ-PP, with core potentials. The valence is correlated, with any shells just under it, and the rest is frozen. It isn't extrapolated to a complete basis.", "thermal_terms": "An ideal gas at 1 bar, of rigid rotors with PBE0-D3(BJ)'s unscaled harmonic vibrations. The entropy of modes under about 100 cm⁻¹ is damped by Grimme's formula. Only one conformer counts, so entropies and free energies of floppy molecules are rough. All the methods share these terms, and the spin–orbit shift.", "charges_and_bond_orders": "Intrinsic charges and spin populations come from the DFT code's own form of intrinsic atomic orbitals, and bond orders are Wiberg–Mayer indices in similar orbitals.", "spin_orbit_coupling": "Its shift is that of self-consistent two-component PBE0, in a triple-zeta basis with spin–orbit core potentials on heavy atoms. A light degenerate radical has its first-order lowering instead, and a free F, Cl or Br atom has its hydride's shift plus that lowering (an atom's from the DFT code's built-in PBE atom)."}, "check_against_measurements": "This reaction counts as unchecked, as the check had too few cases like it. On 30 measured exchange enthalpies (nearly all the mean, per ligand, of replacing all of a centre's halides, methyls or hydrides with HF or water), ωB97M-V is off by a mean of 5 kJ/mol (11%), and passes the marks that were set beforehand.", "check_of_the_search": "Of 139 random reactions that were searched again, with 2.5 times the effort and other random starts, 0 of 263 species and 2 of 32 saddles came out over 4 kJ/mol lower. The largest fall in a barrier was 41 kJ/mol (13%). The reaction enthalpies moved by a mean of 0.1 kJ/mol (0.04%). That leaves out 1 whose repeat hadn't ended.", "products_less_reactants": {"enthalpy_at_298_K_kJ_per_mol": {"ωB97M-V": 54.5, "PBE0-D3(BJ)": 55.5, "r²SCAN-D4": 54.1, "ωB97M(2)": 60.2, "CCSD(T)": 66.6}, "agreement": "The 5 values agree on its sign. They span 13 kJ/mol, or 23% of ωB97M-V's.", "its_parts_kJ_per_mol": {"ωB97M-V electronic energy": 51.2, "spin–orbit shift": 0.3, "PBE0-D3(BJ) zero-point energy": 6.4, "heating to 298 K": -3.3}, "PBE0-D3(BJ)_entropy_at_298_K_J_per_mol_K": 31, "ωB97M-V_Gibbs_energy_at_1_bar_kJ_per_mol": {"298 K": 45, "500 K": 38, "700 K": 31}, "D3(BJ)_dispersion's_part_of_PBE0's_value_kJ_per_mol": 9.7}, "barrier": {"path": "One step, in the reactant's spin, in which one molecule of the co-reactant binds to the centre, and passes a hydrogen to the leaving ligand's donor atom. No other mechanism was searched, and one may be faster. Any complex of the two reactants isn't calculated here. Where a Lewis acid meets a base such as NH3 or H2O, the barrier from their complex can be higher by 100 kJ/mol or more.", "search": "It's the lowest found in 32 tries with the learned potential OrbMol-v2, refined in PBE0-D3(BJ). Only the potential's own saddle, which lies close by, was followed downhill to both sides.", "check_against_measurements": "This kind of step is unchecked, as the check had no such case. A check on 9 measured activation energies (of β-hydride elimination from alkyls of B, Al and Ga, and of the decay of SiH4, Si2H6 and GeH4) missed its marks, as only 5 gave a saddle in PBE0. With ωB97M-V added for such saddles, 9 of the same cases give one, and ωB97M-V is off by a mean of 10 kJ/mol (6.3%), and most on Si2H6, whose saddle lies under its products. Its changes between like molecules are 83% off, and too few are clear for a verdict.", "notes": ["The saddle lies below the separate reactants, which first bind to each other.", "In enthalpy the saddle lies below the separate products, so parting those takes more than this barrier."], "from_the_separate_reactants_to_the_saddle_without_tunnelling": {"enthalpy_at_298_K_kJ_per_mol": {"ωB97M-V": -59.6, "PBE0-D3(BJ)": -65.7, "r²SCAN-D4": -73.1, "ωB97M(2)": -59.4, "CCSD(T)": -57.2}, "agreement": "The 5 values agree on its sign. They span 16 kJ/mol, or 27% of ωB97M-V's.", "its_parts_kJ_per_mol": {"ωB97M-V electronic energy": -54.5, "spin–orbit shift": -0.1, "PBE0-D3(BJ) zero-point energy": 1.1, "heating to 298 K": -6.0}, "PBE0-D3(BJ)_entropy_at_298_K_J_per_mol_K": -158, "ωB97M-V_Gibbs_energy_at_1_bar_kJ_per_mol": {"298 K": -12, "500 K": 20, "700 K": 52}, "D3(BJ)_dispersion's_part_of_PBE0's_value_kJ_per_mol": -9.5}, "saddle_in_PBE0-D3(BJ)": {"imaginary_wavenumber_cm⁻¹": 704, "breaking": [{"bond": "O–H", "length_Å": 1.159, "order": 0.47}, {"bond": "Ag–N", "length_Å": 2.979, "order": 0.0}], "forming": [{"bond": "N–H", "length_Å": 1.357, "order": 0.4}, {"bond": "Ag–O", "length_Å": 2.221, "order": 0.25}], "moving_hydrogen's_intrinsic_charge_e": 0.32, "centre's_intrinsic_charge_e": 0.64, "atoms_Å": "Ag 0.000 0.000 0.000; C 2.658 4.333 -0.009; C 2.554 3.362 1.161; C 1.697 3.956 2.270; N 1.981 2.097 0.744; C 2.705 1.114 0.242; C 4.204 1.248 0.101; N 2.132 -0.023 -0.132; C 2.879 -1.117 -0.710; C 2.282 -2.434 -0.242; C 2.876 -1.041 -2.232; H 3.294 3.933 -0.801; H 1.666 4.503 -0.435; H 3.067 5.296 0.308; H 3.554 3.214 1.585; H 1.622 3.266 3.112; H 0.689 4.166 1.907; H 2.131 4.891 2.629; H 4.528 0.912 -0.883; H 4.710 0.626 0.843; H 4.543 2.270 0.232; H 3.918 -1.100 -0.364; H 2.823 -3.286 -0.658; H 1.238 -2.506 -0.568; H 2.301 -2.503 0.846; H 3.430 -1.871 -2.676; H 3.316 -0.105 -2.582; H 1.847 -1.079 -2.599; O -0.528 1.998 0.811; H 0.628 2.078 0.830; H -0.853 2.023 1.713"}}, "rates": {"method": "Transition-state theory for this one path, with no tunnelling or recrossing, for a free precursor molecule in 100 Pa of the co-reactant. It's capped where the step or its reverse would outrun the collisions of hard spheres 5 Å across. Where the two bind by over about 90 kJ/mol, most of the precursor can be held as their complex, and reacts more slowly than this. It's the forward rate alone, in the high-pressure limit, so a small molecule at a reactor's pressure can be far slower, and a surface far faster. The rates aren't checked against measurements, and an error of 10 kJ/mol changes one 8-fold at 300 °C. The methods share their entropies, whose error can be tenfold too, and isn't in the spread.", "200 °C": {"log10_of_the_rate_per_s": {"ωB97M-V": 2.4, "PBE0-D3(BJ)": 2.3, "r²SCAN-D4": 2.4, "ωB97M(2)": 1.8, "CCSD(T)": 1.0}, "spread_across_methods_in_powers_of_ten": 1.4, "in_ωB97M-V": {"set_by": "the products' parting", "ΔH_kJ_per_mol": 53, "log10_of_the_prefactor_of_exp(−ΔH/RT)_per_s": 8.3}}, "300 °C": {"log10_of_the_rate_per_s": {"ωB97M-V": 3.4, "PBE0-D3(BJ)": 3.3, "r²SCAN-D4": 3.5, "ωB97M(2)": 2.9, "CCSD(T)": 2.3}, "spread_across_methods_in_powers_of_ten": 1.1, "in_ωB97M-V": {"set_by": "the products' parting", "ΔH_kJ_per_mol": 53, "log10_of_the_prefactor_of_exp(−ΔH/RT)_per_s": 8.2}}, "400 °C": {"log10_of_the_rate_per_s": {"ωB97M-V": 4.1, "PBE0-D3(BJ)": 4.1, "r²SCAN-D4": 4.2, "ωB97M(2)": 3.7, "CCSD(T)": 3.2}, "spread_across_methods_in_powers_of_ten": 1.0, "in_ωB97M-V": {"set_by": "the products' parting", "ΔH_kJ_per_mol": 53, "log10_of_the_prefactor_of_exp(−ΔH/RT)_per_s": 8.2}}}, "species": [{"species": "Ag(iPr-amd)", "name": "(N,N'-diisopropylacetamidinato)silver", "formula": "C8H17AgN2", "spin": "singlet", "spins_tried": ["singlet", "triplet"], "starts_relaxed": {"by the learned potential": 38, "by DFT, until clearly higher": 5}, "in_PBE0-D3(BJ)": {"bonds_to_the_centre": [{"ligand": "iPr-amd", "count": 1, "binds": "by 2 of its 2 possible donor atoms", "distances_Å": {"Ag–N": [2.246, 2.257]}, "sum_of_those_bonds'_orders": 0.66, "ligand's_intrinsic_charge_e": -0.6}], "angles_degrees": {"N–Ag–N": [60]}, "centre's_charge_e": {"intrinsic": 0.6, "Bader": 0.54}, "dipole_moment_D": 0.96, "highest_filled_level_eV": -5.18, "orbital_gap_eV": 3.24, "zero_point_energy_kJ_per_mol": 637.3, "entropy_at_298_K_J_per_mol_K": 501, "strongest_harmonic_infrared_bands_[cm⁻¹,km/mol]": [[1350, 82], [1464, 112], [1562, 804], [3037, 118], [3115, 138]], "atoms_Å": "Ag 0.000 0.000 0.000; C 0.878 3.707 0.113; C 2.065 2.829 -0.248; C 3.085 2.811 0.885; N 1.584 1.509 -0.555; C 2.237 0.617 -1.278; C 3.514 0.936 -2.008; N 1.711 -0.595 -1.328; C 2.205 -1.649 -2.171; C 1.988 -2.983 -1.475; C 1.521 -1.638 -3.534; H 0.159 3.736 -0.707; H 0.371 3.303 0.994; H 1.194 4.728 0.338; H 2.541 3.283 -1.131; H 3.956 2.208 0.619; H 2.635 2.370 1.779; H 3.428 3.819 1.132; H 3.431 0.663 -3.061; H 4.339 0.357 -1.587; H 3.771 1.990 -1.944; H 3.287 -1.538 -2.332; H 2.348 -3.814 -2.085; H 0.920 -3.134 -1.288; H 2.503 -3.004 -0.514; H 1.888 -2.444 -4.174; H 1.684 -0.689 -4.048; H 0.443 -1.764 -3.405"}}, {"species": "H2O", "name": "water", "formula": "H2O", "smiles": "O", "spin": "singlet"}, {"species": "Ag(OH)", "name": "hydroxosilver", "formula": "HAgO", "spin": "singlet", "spins_tried": ["singlet", "triplet"], "starts_relaxed": {"by the learned potential": 14, "by DFT, until clearly higher": 6}, "in_PBE0-D3(BJ)": {"bonds_to_the_centre": [{"ligand": "OH", "count": 1, "distances_Å": {"Ag–O": 2.013}, "bond_order": 0.71, "relaxed_force_constant_N_per_m": 216, "ligand's_intrinsic_charge_e": -0.61}], "centre's_charge_e": {"intrinsic": 0.61, "Bader": 0.56}, "dipole_moment_D": 4.46, "highest_filled_level_eV": -6.87, "orbital_gap_eV": 4.12, "zero_point_energy_kJ_per_mol": 30.9, "entropy_at_298_K_J_per_mol_K": 254, "strongest_harmonic_infrared_bands_[cm⁻¹,km/mol]": [[507, 38], [779, 59], [3886, 35]], "atoms_Å": "Ag 0.000 0.000 0.000; O -0.046 -1.479 1.364; H -0.371 -1.119 2.192"}}, {"species": "HiPr-amd", "name": "N,N'-diisopropylacetamidine", "formula": "C8H18N2", "smiles": "CC(=NC(C)C)NC(C)C", "spin": "singlet"}], "run_times": ["search over shapes, conformers and spins, with the learned potential OrbMol-v2, 4 runs (3 to 28 atoms): 13 to 188 s each on 4 vCPUs (AMD EPYC).", "PBE0-D3(BJ) relaxations and vibrations, in the DFT code, 2 runs (28 atoms): 95 to 778 s each on 16 vCPUs (AMD EPYC).", "single points in four functionals, with PBE0's charges and bond orders, in the DFT code, 3 runs (28 to 31 atoms): 60 to 329 s each on 16 vCPUs (AMD EPYC).", "PBE0-D3(BJ) relaxations and vibrations, in the DFT code, 2 runs (3 atoms): 7 to 192 s each on 4 vCPUs (AMD EPYC).", "single points in four functionals, with PBE0's charges and bond orders, in the DFT code, 2 runs (3 atoms): 13 to 63 s each on 4 vCPUs (AMD EPYC).", "PBE0 single points without and with spin–orbit coupling, in the DFT code, 3 runs (28 to 31 atoms): 14 to 71 s each on 8 vCPUs (AMD EPYC).", "CCSD(T) in a triple-zeta basis, and MP2 in a quadruple-zeta one, in the DFT code, 3 runs (28 to 31 atoms): 29 to 83 s each on one H200.", "PBE0 single points without and with spin–orbit coupling, in the DFT code, 2 runs (3 atoms): 3 to 7 s each on 4 vCPUs (AMD EPYC).", "CCSD(T) in a triple-zeta basis, and MP2 in a quadruple-zeta one, in the DFT code, 2 runs (3 atoms): 3 to 9 s each on 4 vCPUs (AMD EPYC).", "search for the saddle point, with the learned potential OrbMol-v2 (31 atoms): 537 s on 4 vCPUs (Intel Xeon).", "PBE0-D3(BJ) saddle search and vibrations, in the DFT code (31 atoms): 321 s on 16 vCPUs (AMD EPYC)."]}